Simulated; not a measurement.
{"formula": "Sc2CuSe", "space_group": "Cmcm", "property": "electric field gradients and quadrupole couplings", "method": {"name": "r²SCAN", "program": "dft", "known_error": "In our tests on 74 crystals, 83 quadrupole couplings of various elements lay typically 10% from the measured ones, and within 25% four times in five, though small ones can be far off."}, "notes": ["The gradients are for atoms at rest. Vzz is the tensor's principal value of largest size. A coupling is the size of eQVzz/h, for the isotope's tabulated quadrupole moment Q (Stone, IAEA, INDC(NDS)-0833, 2021). A site's number counts its element's sites in the structure's order."], "caution": "Some of these results are doubtful; see the notes after them.", "structure": {"cell": {"a": 3.73, "b": 21.272, "c": 3.852}, "sites": [["Sc", "4c", 0, 0.0648, 0.25], ["Sc", "4c", 0, 0.3253, 0.25], ["Cu", "4c", 0, 0.4602, 0.25], ["Se", "4c", 0, 0.1929, 0.25]], "relaxed_in": "r²SCAN", "starting_structure": "a calculated one from the Alexandria database"}, "values": {"sites": {"Sc1": {"Vzz_1e21_V_per_m2": 0.76, "asymmetry": 0.36, "isotope": "45Sc", "quadrupole_coupling_size_MHz": 4.07, "highest_NQR_line_MHz": 0.86}, "Sc2": {"Vzz_1e21_V_per_m2": -0.91, "asymmetry": 0.11, "isotope": "45Sc", "quadrupole_coupling_size_MHz": 4.83, "highest_NQR_line_MHz": 1.03}, "Cu": {"Vzz_1e21_V_per_m2": -4.83, "asymmetry": 0.45, "Vzz_axis": "along b (towards a neighbouring Sc)", "isotope": "63Cu", "quadrupole_coupling_size_MHz": 25.7, "highest_NQR_line_MHz": 13.3}, "Se": {"Vzz_1e21_V_per_m2": 1.05, "asymmetry": 0.66}}}, "ground_state": {"method": "r²SCAN", "program": "dft", "energy_above_hull_meV_per_atom": 18, "magnetic_order": "none"}, "notes_on_the_results": {"notes": ["By Löwdin's projections, Cu's d orbitals hold 9.68 electrons, and dxy + dx²−y² − (dxz + dyz)/2 − dz² is +0.01, with z along the axis of Vzz. These counts move charge from anions to cations, so they compare only between sites with like neighbours, and to about 0.03 electron. A positive imbalance makes Vzz more positive, but uneven p orbitals, which aren't counted, often outweigh it.", "At Sc1, Sc2 and Se, a coarser mesh of k-points may change the gradient by up to a quarter, or by 0.04 × 10²¹ V/m² where it is small."]}, "run_times": {"this_property": ["r²SCAN single point with electric field gradients, 2 runs (8 atoms): 19 s (1,512 k-points) and 26 s (2,700 k-points) on 16 vCPUs (AMD EPYC).", "r²SCAN single point (8 atoms, 640 k-points): 40 s on 4 vCPUs (AMD EPYC).", "Together these used 15 vCPU-minutes."]}}